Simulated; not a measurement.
{"formula": "In6IrO12", "space_group": "R-3", "property": "lattice thermal conductivity", "of": {"temperature_K": 600}, "method": {"name": "the phonons' Boltzmann equation with three-phonon, four-phonon and isotope scattering but none by spins, and wave-like tunnelling between branches, on forces from r²SCAN", "program": "The DFT code, phono3py 4.13 and FourPhonon 1.3, with our own scripts for the force constants", "known_error": "In our test of r²SCAN near 300 K on 7 crystals with such strongly damped phonons, it was typically a factor of 1.4 from the measured value, and mostly too low. None of those was a metal or a magnet, or held hydrogen."}, "notes": ["The crystal is taken as perfectly ordered, and any mixing of its elements on one kind of site, as in a solid solution, would usually lower the conductivity, and greatly if their masses differ widely.", "The conductivity is a mean over directions, for the perfect lattice as it is at 0 K, whether or not that survives to this temperature.", "The force constants were fitted to the forces in 38 randomly displaced supercells, with Born charges found by perturbation theory with PBEsol+U, on the crystal as relaxed in that, with a U of 2.5 eV on Ir.", "The strongest bonds set the cubic forces' share, which says little of a loosely held atom.", "The carriers' medians are weighted by the heat that each mode carries, and that of the free path needn't be the product of the other two. These medians follow whichever modes still carry the heat, so more scattering can raise them.", "Branches are counted from the lowest at each wavevector.", "The phonons' mesh has 375 wavevectors, and a listed mode's share of the heat is that of all its equivalent wavevectors together. The modes nearest Γ also stand for the longer waves that the mesh misses, so their shares, and those of the lowest frequencies, depend on the mesh. The four-phonon rates are sampled at random, so the lifetime and share of a mode that is scattered mostly that way can be far off.", "Tunnelling between branches is in the conductivity, and is left out of the shares of the heat and of the medians.", "The grains' walls are taken to scatter every phonon. The values by axis within one grain have the bulk crystal's tunnelling.", "An element's sites are numbered in the order in which the structure lists them.", "The heat capacity and the diffusivity too are the vibrations' alone.", "Wavevectors q are in the reciprocal axes of the conventional cell. After ≡ comes the shortest equivalent one.", "The values leave out spin–orbit coupling.", "The remaining notes are on the crystal's structure and ground state.", "With spin–orbit coupling a gap in r²SCAN is usually too narrow, so it needn't be nearer the real one than the gap without.", "The magnetic orders were compared without spin–orbit coupling, which is strong on Ir, and can change which is lowest.", "r²SCAN can choose the wrong magnetic order, or give one to a crystal that really has none."], "caution": "Some of these results are doubtful; see the notes after them.", "values": {"conductivity_W_per_m_K": 2.1, "conductivity_by_axis_W_per_m_K": {"a": 1.9, "b": 1.9, "c": 2.5}, "isotopically_pure_conductivity_W_per_m_K": 2.1, "conductivity_in_100_nm_grains_W_per_m_K": 1.8, "conductivity_by_axis_within_one_100_nm_grain_W_per_m_K": {"a": 1.6, "b": 1.6, "c": 2.1}, "frequency_below_which_heat_is_carried_in_100_nm_grains_cm-1": {"50%": 55, "90%": 291}, "percent_of_heat_by_the_lowest_three_branches_in_100_nm_grains": 71, "lattice_thermal_diffusivity_mm2_per_s": 0.67, "isochoric_heat_capacity_MJ_per_m3_K": 3.16, "heat_carriers": {"median_free_path_nm": 21, "median_speed_km_per_s": 2.9, "median_lifetime_ps": 4.9, "percent_of_heat_capacity_that_carries_half_the_heat": 0.32}, "frequency_below_which_heat_is_carried_cm-1": {"50%": 45, "90%": 190}, "percent_of_heat_by_frequency_cm-1": {"0 to 50": 57, "50 to 100": 24, "100 to 150": 6, "150 to 200": 3, "200 to 250": 1, "250 to 300": 1, "300 to 350": 1, "350 to 400": 1, "over 400": 5}, "percent_of_heat_by_branch": {"1": 21, "2": 41, "3": 17, "4": 1, "5": 1, "6": 1, "7 to 57": 19}, "modes_that_carry_the_most_heat": [{"branch": 2, "at": "q = (1/5, 0, 0)", "equivalent_wavevectors": 6, "frequency_cm-1": 26, "speed_km_per_s": 3.2, "lifetime_ps": 37, "percent_of_heat": 14.3}, {"branch": 3, "at": "q = (1/5, 0, 0)", "equivalent_wavevectors": 6, "frequency_cm-1": 45, "speed_km_per_s": 5.2, "lifetime_ps": 5.0, "percent_of_heat": 5.2}, {"branch": 2, "at": "q = (1/5, 0, 1/5)", "equivalent_wavevectors": 6, "frequency_cm-1": 35, "speed_km_per_s": 3.1, "lifetime_ps": 14, "percent_of_heat": 4.2}, {"branch": 1, "at": "q = (0, 0, 1/5)", "equivalent_wavevectors": 2, "frequency_cm-1": 24, "speed_km_per_s": 3.1, "lifetime_ps": 34, "percent_of_heat": 4.2}, {"branch": 2, "at": "q = (0, 0, 1/5)", "equivalent_wavevectors": 2, "frequency_cm-1": 24, "speed_km_per_s": 3.1, "lifetime_ps": 34, "percent_of_heat": 4.2}, {"branch": 3, "at": "q = (1/5, 0, 1/5)", "equivalent_wavevectors": 6, "frequency_cm-1": 60, "speed_km_per_s": 5.0, "lifetime_ps": 4.4, "percent_of_heat": 3.5}, {"branch": 1, "at": "q = (1/5, 0, 0)", "equivalent_wavevectors": 6, "frequency_cm-1": 20, "speed_km_per_s": 2.7, "lifetime_ps": 11, "percent_of_heat": 3.0}, {"branch": 3, "at": "q = (0, 0, 1/5)", "equivalent_wavevectors": 2, "frequency_cm-1": 44, "speed_km_per_s": 5.8, "lifetime_ps": 6.7, "percent_of_heat": 2.8}], "heat_capacity_weighted_anharmonic_linewidth_percent_of_frequency": 7.1, "cubic_forces_at_classical_thermal_displacements_percent_of_harmonic": 21, "four_phonon_percent_of_heat_carrying_phonons_scattering": 27, "tunnelling_percent_of_conductivity": 35}, "structure": {"cell": {"a": 9.476, "c": 8.977}, "sites": [["In", "18f", 0.0367, 0.2514, 0.6458], ["Ir", "3a", 0, 0, 0], ["O", "18f", 0.0224, 0.2201, 0.3956], ["O", "18f", 0.0252, 0.1834, 0.8849]], "relaxed_in": "r²SCAN", "starting_structure": "a calculated one from the Alexandria database"}, "ground_state": {"method": "r²SCAN", "program": "dft", "energy_above_hull_meV_per_atom": 22, "magnetic_order": "antiferromagnetic"}, "notes_on_the_results": {"notes": ["The forces are those of the antiferromagnetic state that was calculated, at 0 K. Its spins then have less symmetry than the crystal, so the fit averages the force constants over their domains, and misses the harmonic forces by 0.3%. Heat that the spins carry is left out, and so is their scattering of phonons. That scattering would lower the lattice's part, above all where the spins are disordered. In our test at 300 K, MnF₂, MnO and MnTe, and NiO and Fe₂O₃ with a U, came out at 0.7 to 1.4 times their measured conductivities, but Cr₂O₃ at 3.4 times.", "The conductivity would be 31% higher without four-phonon scattering, and unchanged in the relaxation-time approximation.", "Our own correction for the longest sound waves, which phono3py's mesh samples poorly, gives 13% of the conductivity.", "Tunnelling isn't calculated again for the mean values without four-phonon scattering, with one isotope of each element and in grains, but is held at 0.74 W/(m K).", "By the fitted force constants, the lowest optical mode at Γ is 94 cm⁻¹, with 90% of its kinetic energy on In; and the lowest mode of the waves that double the cell, at q = (0, 1/2, 1) ≡ (1/2, 1/2, 0), is 48 cm⁻¹, with 77% of its kinetic energy on In and 23% on O (15% on O2).", "At 600 K its phonons are strongly damped. Heat then also shifts their frequencies, which is left out, and can change the value by a third or more.", "A separate calculation of its harmonic spectrum, by frozen waves, found no imaginary mode at its own wavevectors.", "The remaining notes are on the crystal's structure and ground state.", "The ground state's band edges weren't searched for again with spin–orbit coupling, so its gap with that may be too wide.", "Without a U, the gap in r²SCAN of a compound with moments on an open d shell can be several times too narrow."]}, "run_times": {"this_property": ["Drawing of randomly displaced supercells: 3 s on 4 vCPUs (AMD EPYC).", "r²SCAN single point, 42 runs (spin-polarised): from 27 s (114 atoms, 4 k-points) to 4.0 min (190 atoms, 9 k-points) on 16 vCPUs (AMD EPYC), summing to 68 min.", "PBEsol+U single point, 3 runs (38 atoms, spin-polarised): from 13 s (24 k-points) to 42 s (96 k-points) on 16 vCPUs (AMD EPYC), summing to 91 s.", "PBEsol+U relaxation (38 atoms, 48 k-points, spin-polarised, 4 steps): 32 s on 16 vCPUs (AMD EPYC).", "PBEsol+U single point with band energies, 2 runs (38 atoms, 80 k-points, spin-polarised): 62 s (bands at 60 k-points) and 83 s (bands at 176 k-points) on 16 vCPUs (AMD EPYC).", "PBEsol+U DFPT permittivity and Born charges with their ground state (38 atoms, 80 k-points, spin-polarised): 48 min on 32 vCPUs (Intel Xeon).", "phono3py and FourPhonon, phonon Boltzmann transport with three-phonon scattering and randomly sampled four-phonon processes, after a fit of force constants to given forces (19 atoms, 375 three-phonon q-points): 4.7 min on 16 vCPUs (AMD EPYC).", "Together these used 46 vCPU-hours."]}}